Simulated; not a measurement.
{"formula": "Sb4O5Cl2", "space_group": "P2_1/c", "property": "Seebeck coefficient against doping and temperature", "of": {"carriers": "holes"}, "method": {"name": "Boltzmann equation at a constant relaxation time, on r²SCAN's bands with spin–orbit coupling and without rVV10", "program": "The DFT code and BoltzTraP2 26.3.1", "known_error": "In our only tests with gaps over 1 eV in r²SCAN, on three oxides and TiCoSb, whose gaps reach 2.2 eV, it fell short of all 14 measured coefficients, typically by a third. Our checks add no k-points between the lines that a note describes, so a value can occasionally be off by several times what they show, above all where many bands cross near an edge, as in a supercell."}, "notes": ["Each mass is that of one parabolic band with as many holes and the same conductivity or Seebeck coefficient.", "The values without an axis are for grains of all orientations side by side. In so low a symmetry the axes are the conductivity's principal ones, which are found anew at each doping and temperature.", "While one sign of carrier conducts, the coefficient depends on how the relaxation time changes with energy, and not on its length. The second set of values has scattering in proportion to the density of states, which in doped crystals missed measurements by more, nearly always falling short, and sometimes had the wrong sign.", "Doping only moves the Fermi level in the static crystal's bands, which is crude at 10²¹ per cm³. Phonon drag and polarons are left out, and whether the crystal can be so doped or so heated isn't calculated.", "The remaining notes are on the crystal's structure and ground state.", "The gap in r²SCAN+rVV10 is typically 20 to 30% too narrow, by our tests.", "With spin–orbit coupling a gap in r²SCAN+rVV10 is usually too narrow, so it needn't be nearer the real one than the gap without."], "values": {"net_doping_per_cm3": [1e+18, 1e+19, 1e+20, 1e+21], "seebeck_coefficient_microvolt_per_K": {"300 K": [426, 234, 83, 57], "600 K": [529, 333, 162, 91], "900 K": [613, 416, 236, 121]}, "seebeck_coefficient_with_scattering_by_density_of_states_microvolt_per_K": {"300 K": [377, 187, 46, -30], "600 K": [463, 268, 91, -32], "900 K": [521, 324, 137, -8]}, "seebeck_coefficient_by_axis_microvolt_per_K": {"best conducting": {"300 K": [426, 234, 82, 52], "600 K": [527, 331, 159, 87], "900 K": [608, 412, 232, 116]}, "second": {"300 K": [425, 233, 81, 62], "600 K": [529, 334, 164, 100], "900 K": [619, 423, 244, 133]}, "third": {"300 K": [429, 236, 85, null], "600 K": [532, 336, 163, null], "900 K": [612, 415, 232, 112]}}, "conductivity_over_relaxation_time_1e18_per_ohm_m_s": {"300 K": [0.046, 0.45, 4.1, 26], "600 K": [0.041, 0.41, 3.7, 24], "900 K": [0.034, 0.33, 3.1, 21]}, "conductivity_over_relaxation_time_by_axis_1e18_per_ohm_m_s": {"best conducting": {"300 K": [0.056, 0.55, 5.0, 31], "600 K": [0.049, 0.49, 4.5, 28], "900 K": [0.04, 0.4, 3.6, 24]}, "second": {"300 K": [0.047, 0.47, 4.2, 29], "600 K": [0.042, 0.42, 3.8, 26], "900 K": [0.035, 0.35, 3.2, 23]}, "third": {"300 K": [0.034, 0.34, 3.2, null], "600 K": [0.031, 0.31, 2.9, null], "900 K": [0.026, 0.26, 2.4, 15]}}, "fermi_level_below_the_valence_band_top_eV": {"300 K": [-0.06, 0.0, 0.12, 0.35], "600 K": [-0.19, -0.06, 0.09, 0.33], "900 K": [-0.34, -0.16, 0.03, 0.29]}, "conductivity_mass_in_electron_masses": {"300 K": [0.62, 0.62, 0.69, 1.1], "600 K": [0.69, 0.69, 0.76, 1.2], "900 K": [0.84, 0.85, 0.91, 1.4]}, "seebeck_mass_in_electron_masses": {"300 K": [0.59, 0.6, 0.62, 1.9], "600 K": [0.66, 0.66, 0.74, 1.6], "900 K": [0.84, 0.85, 0.94, 1.5]}, "highest_power_factor_over_relaxation_time_1e10_W_per_m_K2_s": {"300 K": 8.4, "600 K": 19, "900 K": 30}, "doping_at_that_power_factor_per_cm3": {"300 K": 1e+21, "600 K": 1e+21, "900 K": 1e+21}, "seebeck_coefficient_at_that_power_factor_microvolt_per_K": {"300 K": 57, "600 K": 91, "900 K": 121}, "with_a_coefficient_of_at_least_100_microvolt_per_K": {"highest_power_factor_over_relaxation_time_1e10_W_per_m_K2_s": {"300 K": 3.1, "600 K": 18}, "doping_at_that_power_factor_per_cm3": {"300 K": 4e+19, "600 K": 7e+20}, "seebeck_coefficient_at_that_power_factor_microvolt_per_K": {"300 K": 136, "600 K": 100}}, "gap_of_these_bands_eV": 2.84}, "structure": {"cell": {"a": 6.246, "b": 5.135, "c": 13.42, "beta": 98.51}, "sites": [["Sb", "4e", 0.1874, 0.223, 0.5536], ["Sb", "4e", 0.2074, 0.6143, 0.8001], ["O", "2a", 0, 0, 0], ["O", "4e", 0.0708, 0.0072, 0.4186], ["O", "4e", 0.0728, 0.1632, 0.2098], ["Cl", "4e", 0.4879, 0.2073, 0.885]], "relaxed_in": "r²SCAN+rVV10", "starting_structure": "a measured one from the Crystallography Open Database"}, "ground_state": {"method": "r²SCAN+rVV10", "program": "dft", "energy_above_hull_meV_per_atom": 0, "magnetic_order": "none"}, "notes_on_the_results": {"notes": ["The bands have a gap of 2.84 eV, against a gap of 2.95 eV without spin–orbit coupling.", "The sums count the calculated bands' states within 1.2 eV of the band edges, with BoltzTraP2's limit on the Fermi function's argument (fd._FD_XMAX) set to 60. For the second set, our script finds the mean squared velocity at each energy in bins of 0.005 meV, on up to eight randomly shifted k-meshes.", "BoltzTraP2 interpolated the bands from 819 k-points that symmetry leaves distinct, and misses further points near the edges by about 2 meV. The crystal's lattice planes lie up to 13.3 Å apart, so each k-point near a band edge was put on a line of 16 across the zone, at right angles to those planes. As a check, the sums were repeated with lines of half as many, and with a Fourier series that is smoother from one line to the next, each time with other random shifts. That changes the given tables of Seebeck coefficients and conductivities by 5% or less, with a coefficient's size taken as at least 86 μV/K and at most 500. Any that it changes by over 5%, or doesn't give, is null, as is an axis's coefficient wherever its conductivity is. So is any mass or power factor that rests on one, or itself changes by over 10%, or whose best doping isn't settled.", "The highest power factor is sought among the dopings of 10¹⁷ to 10²¹ per cm³ that give the coefficient the carriers' own sign, and leave the Fermi level within 0.5 eV of the gap. At 600 and 900 K it is still rising at one of those limits. At 300 and 600 K its coefficient is under 100 μV/K in size, so the carriers' own conduction of heat would leave a poor thermoelectric."]}, "run_times": {"this_property": ["r²SCAN single point (22 atoms, 24 k-points): 17 s on 4 vCPUs (AMD EPYC).", "r²SCAN single point (22 atoms, 100 k-points): 14 s on 16 vCPUs (AMD EPYC).", "r²SCAN single point with band energies, 2 runs (22 atoms, 24 k-points): 11 s (bands at 20 k-points) and 25 s (bands at 76 k-points) on 16 vCPUs.", "r²SCAN single point with band energies (22 atoms, 24 k-points, bands at 10 k-points): 20 s on 4 vCPUs (AMD EPYC).", "r²SCAN+SOC single point with band energies, 3 runs (22 atoms, 24 k-points): from 27 s (bands at 33 k-points) to 2.4 min (bands at 135 k-points) on 16 vCPUs, summing to 3.9 min.", "r²SCAN+SOC single point with band energies, 4 runs (22 atoms, 24 k-points): from 1.9 min (bands at 165 k-points) to 2.5 min (bands at 166 k-points) on 16 vCPUs (Intel Xeon), summing to 9.3 min.", "BoltzTraP2, band interpolation and Boltzmann transport, 3 runs (22 atoms, 12 bands): from 13 s (415 irreducible k-points) to 24 s (819 irreducible k-points) on 4 vCPUs (AMD EPYC), summing to 61 s.", "Together these used 3.8 vCPU-hours."]}}